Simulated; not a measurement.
{"formula": "B6P", "space_group": "R-3m", "property": "the band gap in LAK, TASK, mTASK or HLE17, semilocal stand-ins for a hybrid", "method": {"name": "a meta-GGA made for gaps, starting from the crystal as relaxed in r²SCAN", "program": "VASP 6.6.1", "settings": {"functional": "TASK"}, "run_in": "TASK", "in_general": "Each meta-GGA is self-consistent on the ground state's structure and magnetic order, without spin–orbit coupling. Against measured gaps, our mean signed errors for s–p semiconductors and for insulators over 4.5 eV were: TASK +0.1 and −0.5 eV, mTASK +0.4 and +0.5, LAK −0.2 and −2.4, HLE17 −0.3 and −1.7, and r²SCAN −0.6 and −2.5. All were low for oxides with empty d shells, and TASK averaged −0.7 in oxides and fluorides. VASP gives the levels, and our own scripts find the band edges. Any check in GPAW calls Libxc through a wrapper of our own for LAK and HLE17, and makes some of its PAW files afresh."}, "values": {"band_gap_in_TASK_in_eV": 2.85, "excess_of_the_least_direct_gap_over_the_band_gap_in_TASK_in_eV": 0.04}, "structure": {"cell": {"a": 5.98, "c": 11.829}, "sites": [["B", "18h", 0.1046, 0.8954, 0.3826], ["B", "18h", 0.1555, 0.8445, 0.5284], ["P", "6c", 0, 0, 0.0949]], "relaxed_in": "r²SCAN", "starting_structure": "a calculated one from the Materials Project"}, "notes_on_the_results": {"notes": ["Band gap in TASK, by VASP, on the structure that r²SCAN gave: 2.85 eV, indirect, from a point near k = (0.25, 0, 0.23) to the zone-boundary point k = (0.5, 0, 0.5). The least direct gap is 2.90 eV, at the zone-boundary point k = (0.5, 0, 0.5). Here k is in the reciprocal axes of the conventional cell.", "Band gap in r²SCAN itself, by our DFT code in the ground state: 2.67 eV, indirect, from the zone-boundary point k = (0, 0, 1.5) to the zone-boundary point k = (0.5, 0, 0.5)."]}, "run_times": {"this_calculation": ["VASP, TASK ground state and band-edge search (14 atoms, 80 k-points): 72 s on 16 vCPUs (Intel Xeon)."]}}